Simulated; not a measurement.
{"formula": "Tb2Ni2In", "space_group": "Cmmm", "property": "electric field gradients and quadrupole couplings", "method": {"name": "r²SCAN", "program": "our DFT code", "known_error": "In our tests on 74 crystals, 83 quadrupole couplings of various elements lay typically 10% from the measured ones, and within 25% four times in five, though small ones can be far off."}, "notes": ["The gradients are for atoms at rest. Vzz is the tensor's principal value of largest size. A coupling is the size of eQVzz/h, for the isotope's tabulated quadrupole moment Q (Stone, IAEA, INDC(NDS)-0833, 2021).", "Spin–orbit coupling is left out, which can move the gradients at and beside In. In our tests it moved some heavy elements' by next to nothing, and Bi's in Bi₂Se₃ by over half.", "The gradient at Ni is less sure than the known error says. In our repeats of gradients over 0.3 × 10²¹ V/m² that passed our other checks, our DFT code's and VASP's sizes differed by over a quarter at 17 of 48 sites of Ni and 12 of 44 of Ir, against 4% of all others.", "In our tests on five metals of lanthanides with 4f in the core, each relaxed in both codes, our DFT code's and VASP's gradients at atoms other than the lanthanide and Pt differed by up to a quarter, and small ones and their asymmetries by more.", "Any hyperfine field from the 4f moments of Tb is left out.", "The remaining notes are on the crystal's structure and ground state.", "Tb is calculated as trivalent, with its 4f electrons held in the core, so their moment and levels are left out. Its PAW file is pslibrary's, regenerated with an added f projector that was set by agreement with VASP."], "caution": "Some of these results are doubtful; see the notes after them.", "structure": {"cell": {"a": 3.866, "b": 14.235, "c": 3.689}, "sites": [["Tb", "4i", 0, 0.1377, 0], ["Ni", "4j", 0, 0.2998, 0.5], ["In", "2c", 0.5, 0, 0.5]], "relaxed_in": "r²SCAN", "starting_structure": "a calculated one from the Materials Project"}, "values": {"sites": {"Tb": {"Vzz_1e21_V_per_m2": null}, "Ni": {"Vzz_1e21_V_per_m2": 5.38, "asymmetry": 0.62, "isotope": "61Ni", "quadrupole_coupling_size_MHz": 21.1, "highest_NQR_line_MHz": 11.2}, "In": {"Vzz_1e21_V_per_m2": -11.9, "asymmetry": 0.21, "Vzz_axis": "along b (towards a neighbouring Ni)", "isotope": "115In", "quadrupole_coupling_size_MHz": 222, "highest_NQR_line_MHz": 36.9}}}, "ground_state": {"method": "r²SCAN", "program": "our DFT code", "energy_above_hull_meV_per_atom": 0, "magnetic_order_without_4f_moments": "none"}, "notes_on_the_results": {"notes": ["In 10²¹ V/m², Vzz comes out as −2.88 (asymmetry 0.57) at Tb. That isn't given as a value, since the 4f electrons are frozen as a round shell, which leaves out their own gradient.", "By Löwdin's projections, In's p orbital along the axis of Vzz holds 0.90 electrons, and the two across it 0.76 each on average. These counts move charge from anions to cations, so they compare only between sites with like neighbours, and to about 0.03 electron. In our tests an imbalance of under 0.2 electron followed the gradient poorly.", "At Ni, a coarser mesh of k-points may change the gradient by up to a quarter, or by 0.04 × 10²¹ V/m² where it is small."]}, "run_times": {"this_property": ["Our DFT code, r²SCAN single point with electric field gradients (5 atoms, 3,822 k-points): 17 s on 16 vCPUs (Intel Xeon).", "Our DFT code, r²SCAN single point with electric field gradients (5 atoms, 1,872 k-points): 30 s on 4 vCPUs (AMD EPYC).", "Our DFT code, r²SCAN single point (5 atoms, 880 k-points): 19 s on 4 vCPUs (AMD EPYC).", "Together these used 7.8 vCPU-minutes."]}}